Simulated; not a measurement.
{"material": "amorphous B₆₃Al₃₇ oxynitride with 24% N", "nominal_atomic_percent": {"Al": 15.82, "B": 26.93, "N": 13.74, "O": 43.51}, "how_its_cells_were_made": "The learned potential PET-MAD-S 1.6 cooled 6 melts of about 102 atoms (starting temperature 3200 to 3700 K) at 89 to 100 K/ps, with its pressure corrected to DFT's, to 45% of their starting temperature, and then to 300 K in a few ps. VASP, in r²SCAN+rVV10 without spin, then relaxed each glass's atoms and volume at 0 K. Springs kept the hot anions from pairing. So fast a quench leaves more disorder than a real glass has, and the composition may really crystallise or unmix.", "caution": "Some of these results are doubtful; see the notes after them.", "cell": "Number 2 of 6. One cell's values scatter about the glass's.", "atoms_in_the_cell": {"Al": 16, "B": 26, "N": 14, "O": 42}, "structure": {"method": "A learned potential's quench, last relaxed in r²SCAN+rVV10 by our DFT code.", "cubic_cell_side_angstrom": 9.945, "positions_angstrom": {"Al": [[0.7, 2.89, 7.11], [3.73, 1.92, 5.99], [8.26, 3.85, 5.36], [9.25, 5.64, 3.68], [3.44, 4.11, 0.47], [8.56, 6.23, 0.67], [4.0, 6.89, 5.12], [5.67, 1.69, 8.06], [2.31, 7.39, 7.0], [0.03, 8.48, 9.2], [3.06, 1.64, 2.93], [9.16, 8.46, 5.19], [3.49, 4.25, 7.22], [6.47, 1.26, 0.83], [8.03, 3.55, 8.78], [5.84, 5.13, 3.87]], "B": [[4.13, 9.6, 6.62], [9.14, 1.15, 6.06], [6.06, 6.79, 9.42], [9.83, 6.23, 6.43], [0.24, 5.36, 8.44], [6.91, 7.08, 4.72], [6.67, 0.55, 5.98], [1.64, 0.09, 7.11], [2.8, 7.62, 0.13], [1.41, 7.75, 4.21], [7.97, 0.44, 3.92], [6.13, 3.73, 6.43], [7.35, 8.42, 0.62], [8.09, 0.73, 8.24], [3.47, 1.55, 9.55], [3.41, 7.54, 2.49], [0.74, 0.36, 4.18], [5.56, 1.23, 3.69], [9.03, 9.2, 2.0], [4.01, 6.18, 8.32], [1.32, 8.55, 1.94], [6.29, 4.42, 0.97], [1.21, 5.24, 1.94], [8.25, 3.05, 2.6], [2.41, 9.85, 0.54], [2.98, 4.42, 3.3]], "N": [[8.82, 8.32, 0.92], [5.37, 6.5, 8.39], [5.4, 0.42, 6.69], [7.9, 0.66, 6.75], [1.64, 8.54, 0.48], [7.32, 1.8, 8.95], [2.03, 7.79, 2.84], [2.96, 0.49, 6.76], [9.23, 0.47, 4.7], [9.83, 4.0, 8.4], [4.94, 3.12, 6.94], [8.74, 3.8, 3.57], [6.71, 0.87, 4.52], [6.93, 7.06, 0.46]], "O": [[7.58, 4.57, 0.26], [6.22, 4.71, 2.27], [5.23, 3.93, 0.32], [3.47, 4.93, 8.8], [6.61, 9.5, 0.49], [0.99, 5.9, 7.31], [2.13, 7.01, 5.19], [2.74, 0.39, 9.29], [7.81, 2.27, 1.7], [9.33, 7.44, 6.61], [2.33, 3.19, 6.46], [8.01, 9.78, 2.7], [3.95, 4.94, 4.11], [0.59, 1.04, 6.95], [9.01, 9.88, 8.81], [7.52, 6.19, 3.83], [2.99, 7.24, 8.77], [9.8, 5.66, 1.91], [3.58, 5.96, 6.78], [7.41, 8.25, 5.05], [3.25, 3.37, 2.42], [3.7, 7.37, 1.11], [4.84, 1.4, 9.58], [1.29, 8.78, 7.64], [9.27, 2.6, 6.01], [0.38, 9.48, 2.4], [4.34, 7.45, 3.42], [9.39, 5.26, 5.57], [5.75, 6.46, 5.17], [2.01, 5.15, 0.89], [1.58, 1.37, 3.88], [1.67, 4.95, 3.23], [1.16, 9.1, 4.83], [4.28, 1.58, 4.3], [3.93, 8.28, 6.35], [9.7, 6.44, 9.21], [6.42, 3.88, 5.07], [2.82, 0.44, 1.69], [5.45, 1.31, 2.36], [9.92, 7.29, 4.03], [7.29, 4.0, 7.14], [2.78, 2.67, 9.68]]}}, "density": {"method": "The volume that VASP's r²SCAN+rVV10 gave after the learned potential's quench.", "known_error": "It was 4% from the measured density (root mean square) in 45 oxide glasses and dense films.", "g_per_cm3": 2.67}, "thermal_conductivity": {"method": "Calculated by the harmonic theory of Allen and Feldman, in r²SCAN+rVV10 without spin, by our plane-wave PAW DFT code. That relaxed the cell's atoms again at its volume, to 0.003 eV/Å, and found its force constants by perturbation theory, at 500 eV and Γ. They were interpolated to 4×4×4 wavevectors, with the long-ranged forces of the Born charges. A mode's diffusivity sums its couplings to the others by the heat flux, and we gave that sum's delta function a Gaussian's standard deviation of 1.9 meV, which is four spacings of the lower half of the modes. The modes have Bose–Einstein statistics, and the structure is frozen at every temperature. Anharmonicity, the long free paths of sound waves, any electrons' heat and a film's interfaces are left out.", "known_error": "It usually reads low, and it failed its check on films. For about 55 bulk oxide glasses at room temperature, it gave a median 0.8 of the measured value, and 0.65 to 1.1 for eight in ten. About a quarter of those were measured as diffusivities, which we multiplied by our own heat capacities. For 19 oxide and nitride films the median was 0.8 too, but that range was 0.5 to 1.6, and it predicted the changes between one laboratory's films no better than assuming none. In–Zn and In–Ga–Zn oxides read 0.45 to 0.75, and no oxide of Hf or Zr could be checked. Other temperatures are nearly unchecked, and the cold values can be much lower still, as Si₃N₄'s was at 100 K.", "at_300_k_w_per_m_k": 1.06, "along_x_y_and_z_at_300_k_w_per_m_k": [1.14, 0.955, 1.09], "by_temperature_w_per_m_k": {"100 K": 0.429, "150 K": 0.654, "200 K": 0.827, "250 K": 0.959, "300 K": 1.06, "400 K": 1.2, "500 K": 1.29, "600 K": 1.35}}, "dielectric_response": {"method": "Perturbation theory in r²SCAN+rVV10 by our DFT code, on a shifted 2×2×2 mesh, with the ions' part from the harmonic modes at Γ. One soft mode can dominate that part in a cell.", "known_error": "These weren't themselves checked against measurements. In 356 oxide cells both constants were a median 2% above those of a method in VASP, whose static constant erred by about 25% against measured oxides. That one was 1.6 to 1.8 times too high for five of nine films with much La or Zr, and only 0.4 to 0.6 of the four highest measured constants, those of Nb₂O₅, SrTa₂O₆, LaLuO₃ and a bismuth borate.", "electronic_dielectric_constant": 2.95, "static_dielectric_constant": 7.43, "mean_born_charges_e": {"Al": 2.95, "B": 2.14, "N": -2.02, "O": -1.78}}, "notes_on_the_results": {"caution": ["In this cell, as last relaxed in r²SCAN+rVV10 by our DFT code, boron has only two neighbours within 2 Å at 2 of 26 sites. The learned potential's fast quench often leaves such atoms, which a real glass needn't have. In r²SCAN+rVV10, cells with them typically have a harmonic mode at 1,800 to 2,100 cm⁻¹, which cells without them lack."]}, "run_times": ["r²SCAN+rVV10 relaxation, perturbation theory with a field and Allen–Feldman sums in our DFT code (98 atoms): 278 s on 16 vCPUs (AMD EPYC)."]}